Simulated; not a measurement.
{"subject": "Diffusion of one Zn adatom at a B step (with a triangular microfacet) of Pd(111)", "series": ["Adatoms at a B step (with a triangular microfacet) of Pd(111), in which the adatom changes", "Zn adatoms at a B step (with a triangular microfacet) of metals' close-packed faces, in which the substrate's metal changes"], "substrate": "The cell has Pd₉₆ and one adatom, in 10.96 × 12.85 Å at 90°, and is 24.9 Å high. It was cut from the fcc crystal (a = 3.875 Å in PBEsol), with close-packed rows along x, and its lowest 48 atoms are held. The slab is the vicinal (3 3 2) face, whose straight steps have no kinks and lie only five or six rows apart. The clean slab was relaxed in each semilocal method, also from one random shake, which found nothing lower by over 0.02 eV. No other reconstruction was tried, whatever the real face does.", "method": {"PBEsol": "Plane-wave PAW in the DFT code, with a cutoff of 420 eV (the middle of a smooth one), 3 × 3 k-points centred on Γ, Gaussian smearing of 0.15 eV extrapolated to zero, and a dipole correction. Sites and saddles were run without spin, unless a test of each found a lower magnetic state. Each site and saddle is converged to 0.03 eV/Å on DFT's own forces, and each saddle's DFT curvature along its path is negative or nearly zero, unless a doubt says otherwise. Forces had an SCF tolerance of 1e-6 eV an atom, which is looser than the default. Each energy had the default, and the program's search for lower electronic states. In a magnetic slab that search keeps the order of the slab's moments.", "r²SCAN+rVV10": "Converged in the same way at its own lattice constant (+0.4%), with a cutoff of 450 eV. Its points began at PBEsol's, and it had no search of its own for other sites or paths.", "RPBE": "Converged in the same way at its own lattice constant (+2.7%), with a cutoff of 420 eV. Its points began at PBEsol's, and it had no search of its own for other sites or paths.", "search": "The learned potential PET-MAD-S v1.6.0 and then PET-OMAD-S v1.0.0, corrected to this case's 25 PBEsol points, proposed the structures. From 19 unlike places it found 8 sites and traced 7 paths between sites, and 3 exchanges with one surface atom, of which DFT followed the lowest if it came within about 0.6 eV of the hops. Every energy here is DFT's, but which sites a saddle joins, and the stability of each point in other directions, rest on that corrected potential.", "left_out": "The energies have no zero-point or thermal part, and no spin–orbit coupling. The cell is neutral, and the surface has no defects but those named."}, "known_errors": ["Against 5 measured barriers along steps, r²SCAN+rVV10's median error is 35% (0.27 eV), and against 10 measured Ehrlich–Schwoebel barriers it is 0.15 eV (120% of their mean size), with 0.68 eV the worst. PBEsol's are 39% and 136%, and RPBE's 30% and 98%. Always guessing the median measured value would err by 18% and 0.05 eV (44%), so both miss our marks. It was noticed afterwards that one measured descent probably counts from a trap at the step's brink. Counted so, r²SCAN+rVV10's median error falls to 0.10 eV (85%), which still misses. Real steps have kinks, at which descent can be easier. On flat faces, mostly of metals, r²SCAN+rVV10's barriers have a median error of 26% against 87 measurements, which misses our mark of 20%.", "Against 26 measured adsorption energies of metal atoms, nearly all on metals, r²SCAN+rVV10's median error is 26% (0.53 eV; always guessing the measured median gives 15%), and it binds too strongly in 21. That misses our mark of 10%.", "A harder search from other starts, begun on another potential, was made for 7 random cases of this sort (1 slower one had not ended, and may do worse). It changed none of 27 barriers by over 0.03 eV, and 1 more had a value in only one of the searches. Rearranged structures are only met by chance, and it met one over 0.1 eV below the usual search's lowest in none of those cases.", "In 4 random cases at steps, one more layer with a finer k-mesh and more vacuum changed barriers by a mean of 0.02 eV (4% of their mean size) and at most 0.05 eV, and adsorption energies by a mean of 0.01 eV (1% or less of their mean size) and at most 0.01 eV. It changed one case's Ehrlich–Schwoebel barriers by more, from +0.09 to -0.06 eV by a hop, and from -0.07 to -0.16 by exchange. Wider terraces weren't tried. "], "meanings": "An adsorption energy is from the clean slab and the free atom, and is negative where the atom binds. The terrace's hop runs along the step, between the first and second rows behind the edge's own. A barrier for descending counts from the lowest site at the brink, or from the terrace's if the brink has none. An Ehrlich–Schwoebel barrier is the descent's saddle less that of the terrace's hop. In an exchange the adatom takes the place of an atom of the edge, and pushes it out to the step's foot. Exchange on the terrace and along the foot isn't covered, though on some (100) faces it is the terrace's easier move.", "doubts": ["Some of these results are doubtful; see the notes after them."], "energies_eV": {"barrier for hopping on the terrace": {"PBEsol": 0.125, "r²SCAN+rVV10": 0.135, "RPBE": 0.108}, "barrier for hopping along the step's foot": {"PBEsol": 0.3, "r²SCAN+rVV10": 0.314, "RPBE": 0.245}, "barrier for descending by a hop": {"PBEsol": 0.471, "r²SCAN+rVV10": 0.446, "RPBE": 0.318}, "Ehrlich–Schwoebel barrier, by a hop": {"PBEsol": 0.366, "r²SCAN+rVV10": 0.349, "RPBE": 0.224}, "barrier for descending by exchange": {"PBEsol": 0.333, "r²SCAN+rVV10": 0.265, "RPBE": 0.277}, "Ehrlich–Schwoebel barrier, by exchange": {"PBEsol": 0.228, "r²SCAN+rVV10": 0.168, "RPBE": 0.183}, "energy at the step's foot, from the terrace": {"PBEsol": -0.72, "r²SCAN+rVV10": -0.769, "RPBE": -0.558}, "adsorption energy at the step's foot": {"PBEsol": -2.855, "r²SCAN+rVV10": -2.96, "RPBE": -1.888}}, "agreement_between_methods": ["The barrier for hopping along the step's foot spans 0.069 eV among these 3 methods, or 24% of their mean size.", "The adsorption energy at the step's foot spans 1.072 eV among these 3 methods, or 42% of their mean size.", "Of descent by a hop and descent by exchange, descent by exchange is lower in PBEsol, r²SCAN+rVV10 and RPBE.", "They agree on the sign of each energy that more than one of them gives."], "rates_per_second": {"about": "At 25, 100, 250 and 400 °C, for crossing one copy of that saddle from the site that its barrier counts from, by transition-state theory with no tunnelling or recrossing. Every method takes PBEsol's prefactors, which treat the adatom alone, on a held slab, as a quantum harmonic oscillator. The prefactors haven't been checked against measurements, and an error of 0.1 eV in a barrier changes a rate 49-fold at 25 °C and 5.6-fold at 400 °C.", "hopping on the terrace": {"prefactor": "2.2e12, 2.2e12, 2.2e12, 2.2e12 (from vibrations of 2.9, 3.0 and 5.6 THz at the site, and 3.9 and 5.7 THz across the saddle)", "note": "The barrier is under 3 kT from 250 °C in PBEsol, r²SCAN+rVV10 and RPBE. The motion is then no longer by separate hops, and the rate is only a scale.", "PBEsol": "1.7e10, 4.5e10, 1.4e11, 2.5e11", "r²SCAN+rVV10": "1.1e10, 3.3e10, 1.1e11, 2.1e11", "RPBE": "3.3e10, 7.6e10, 2.0e11, 3.4e11", "fastest_over_slowest": "2.9, 2.3, 1.8, 1.6"}, "hopping along the step's foot": {"prefactor": "2.0e12, 2.0e12, 2.0e12, 2.0e12 (from vibrations of 2.6, 4.4 and 5.3 THz at the site, and 4.6 and 6.4 THz across the saddle)", "PBEsol": "1.7e7, 1.8e8, 2.6e9, 1.2e10", "r²SCAN+rVV10": "9.9e6, 1.2e8, 1.9e9, 9.0e9", "RPBE": "1.5e8, 9.9e8, 8.8e9, 3.0e10", "fastest_over_slowest": "15, 8.5, 4.6, 3.3"}, "descending by a hop": {"prefactor": "2.8e12, 2.8e12, 2.8e12, 2.8e12 (from vibrations of 2.8, 3.0 and 5.5 THz at the site, and 3.4 and 5.1 THz across the saddle)", "PBEsol": "3.1e4, 1.2e6, 8.1e7, 8.3e8", "r²SCAN+rVV10": "8.2e4, 2.7e6, 1.4e8, 1.3e9", "RPBE": "1.2e7, 1.4e8, 2.4e9, 1.2e10", "fastest_over_slowest": "3.9e2, 1.2e2, 30, 14"}, "descending by exchange": {"prefactor": "2.2e12, 2.2e12, 2.2e12, 2.2e12 (assumed to be that for hopping on the terrace, so these rates may be tenfold off or more)", "PBEsol": "5.2e6, 7.0e7, 1.4e9, 7.1e9", "r²SCAN+rVV10": "7.3e7, 5.8e8, 6.2e9, 2.3e10", "RPBE": "4.6e7, 4.0e8, 4.7e9, 1.9e10", "fastest_over_slowest": "14, 8.3, 4.5, 3.2"}}, "sites_and_saddles_in_PBEsol": {"terrace site": {"nearest_neighbours_A": "3 Pd at 2.46", "distance_beyond_the_edge's_row_A": -3.86, "height_over_the_edge's_row_A": 1.96, "most_displaced_atom_of_the_slab": "Pd, by 0.06 Å", "adatom's_Bader_charge_e": 0.4, "adatom's_Hirshfeld_moment_muB": 0.0, "change_in_the_work_function_eV": -0.31, "atoms_around_the_adatom_A": "Zn 0.00 0.00 0.00; Pd 0.00 1.90 -1.56; Pd 1.41 -0.47 -1.95; Pd -1.41 -0.47 -1.95; Pd 0.00 -2.76 -2.36; Pd -2.75 1.86 -1.57; Pd 2.75 1.86 -1.57; Pd 0.00 0.74 -4.03"}, "saddle on the terrace": {"energy_over_the_terrace_site_eV": 0.125, "nearest_neighbours_A": "1 Pd at 2.39, 1 Pd at 2.40", "distance_beyond_the_edge's_row_A": -3.44, "height_over_the_edge's_row_A": 1.97, "most_displaced_atom_of_the_slab": "Pd, by 0.11 Å", "adatom's_Bader_charge_e": 0.39, "adatom's_Hirshfeld_moment_muB": 0.0, "change_in_the_work_function_eV": -0.31, "adatom's_rough_share_of_the_motion_along_the_path": 0.94, "atoms_around_the_adatom_A": "Zn 0.00 0.00 0.00; Pd 0.74 1.53 -1.69; Pd -0.73 -0.92 -2.09; Pd -2.02 1.41 -1.58; Pd 2.03 -0.85 -1.96; Pd -0.69 3.77 -1.33; Pd 0.68 -3.18 -2.45; Pd 3.45 1.45 -1.66; Pd -3.44 -0.87 -2.05; Pd 0.69 0.33 -4.12"}, "site at the brink": {"energy_over_the_terrace_site_eV": 0.02, "nearest_neighbours_A": "2 Pd at 2.45, 1 Pd at 2.47", "distance_beyond_the_edge's_row_A": -1.5, "height_over_the_edge's_row_A": 1.92, "most_displaced_atom_of_the_slab": "Pd, by 0.09 Å", "adatom's_Bader_charge_e": 0.37, "adatom's_Hirshfeld_moment_muB": 0.0, "change_in_the_work_function_eV": -0.29, "atoms_around_the_adatom_A": "Zn 0.00 0.00 0.00; Pd -1.41 -0.49 -1.94; Pd 1.41 -0.49 -1.94; Pd 0.00 1.89 -1.60; Pd 0.00 -2.78 -2.33; Pd -2.75 1.83 -1.62; Pd 2.75 1.83 -1.62; Pd 0.00 0.78 -4.02"}, "saddle of the descent by a hop": {"energy_over_the_terrace_site_eV": 0.491, "nearest_neighbours_A": "2 Pd at 2.43", "distance_beyond_the_edge's_row_A": 1.12, "height_over_the_edge's_row_A": 1.69, "most_displaced_atom_of_the_slab": "Pd, by 0.06 Å", "adatom's_Bader_charge_e": 0.31, "adatom's_Hirshfeld_moment_muB": 0.0, "change_in_the_work_function_eV": -0.25, "adatom's_rough_share_of_the_motion_along_the_path": 0.98, "atoms_around_the_adatom_A": "Zn 0.00 0.00 0.00; Pd -1.41 -0.78 -1.81; Pd 1.41 -0.78 -1.81; Pd 0.00 0.56 -3.71; Pd 0.00 -3.07 -2.17; Pd -4.12 -0.80 -1.85; Pd 4.12 -0.80 -1.85; Pd -1.37 2.86 -3.35; Pd 1.37 2.86 -3.35"}, "saddle of the descent by exchange": {"energy_over_the_terrace_site_eV": 0.353, "nearest_neighbours_A": "1 Pd at 2.38, 2 Pd at 2.44", "distance_beyond_the_edge's_row_A": -0.92, "height_over_the_edge's_row_A": 1.47, "most_displaced_atom_of_the_slab": "Pd, by 0.91 Å, with its neighbours 1 Zn at 2.38, 2 Pd at 2.57, 2 Pd at 2.80, 1 Pd at 3.00 Å", "adatom's_Bader_charge_e": 0.39, "adatom's_Hirshfeld_moment_muB": 0.0, "change_in_the_work_function_eV": -0.17, "adatom's_rough_share_of_the_motion_along_the_path": 0.36, "atoms_around_the_adatom_A": "Zn 0.00 0.00 0.00; Pd -0.01 2.06 -1.17; Pd 1.41 -1.17 -1.61; Pd -1.42 -1.17 -1.61; Pd 2.65 1.18 -1.25; Pd -2.66 1.18 -1.25; Pd 0.00 0.19 -3.52; Pd 0.00 -3.44 -2.00"}, "site at the step's foot": {"energy_over_the_terrace_site_eV": -0.72, "nearest_neighbours_A": "1 Pd at 2.45, 2 Pd at 2.57, 2 Pd at 2.60", "distance_beyond_the_edge's_row_A": 2.29, "height_over_the_edge's_row_A": -0.16, "most_displaced_atom_of_the_slab": "Pd, by 0.15 Å", "adatom's_Bader_charge_e": 0.42, "adatom's_Hirshfeld_moment_muB": 0.0, "change_in_the_work_function_eV": -0.07, "atoms_around_the_adatom_A": "Zn 0.00 0.00 0.00; Pd 0.00 -0.97 -2.25; Pd 1.37 1.39 -1.66; Pd -1.38 1.39 -1.66; Pd 1.37 -2.20 -0.20; Pd -1.37 -2.20 -0.20; Pd 2.75 -0.90 -2.12; Pd -2.75 -0.90 -2.12; Pd 0.00 3.70 -1.33"}, "saddle along the step's foot": {"energy_over_the_terrace_site_eV": -0.42, "nearest_neighbours_A": "1 Pd at 2.37, 1 Pd at 2.38, 2 Pd at 2.65", "distance_beyond_the_edge's_row_A": 2.23, "height_over_the_edge's_row_A": -0.15, "most_displaced_atom_of_the_slab": "Pd, by 0.19 Å", "adatom's_Bader_charge_e": 0.44, "adatom's_Hirshfeld_moment_muB": 0.0, "change_in_the_work_function_eV": -0.09, "adatom's_rough_share_of_the_motion_along_the_path": 0.91, "atoms_around_the_adatom_A": "Zn 0.00 0.00 0.00; Pd 0.00 1.54 -1.80; Pd 0.00 -2.38 -0.14; Pd 1.37 -0.88 -2.09; Pd -1.37 -0.88 -2.09; Pd 2.74 1.44 -1.73; Pd -2.74 1.44 -1.73; Pd 2.74 -2.24 -0.21; Pd -2.74 -2.24 -0.21; Pd 0.00 -3.27 -2.63"}}, "clean_surface": {"work_function_eV": {"PBEsol": 5.19, "r²SCAN+rVV10": 5.08, "RPBE": 4.87}, "largest_Hirshfeld_moment_of_an_atom_muB": {"PBEsol": 0.0, "r²SCAN+rVV10": 0.47, "RPBE": 0.37}}, "free_atom": {"moment_muB": {"PBEsol": 0.0, "r²SCAN+rVV10": 0.0, "RPBE": 0.0}}, "notes_on_the_results": {"doubts": ["For the terrace site, saddle on the terrace, site at the brink, saddle of the descent by a hop, saddle of the descent by exchange, site at the step's foot, saddle along the step's foot and clean slab, the program warned in PBEsol that it couldn't rule out a lower magnetic state.", "The clean slab is magnetic in r²SCAN+rVV10 (up to 0.47 μB on an atom) and RPBE (up to 0.37 μB on an atom), but not in PBEsol. That magnetism may be an error of the functional, which its values then carry."]}, "run_times": ["r²SCAN+rVV10 relaxation of a bulk metal in the DFT code (1 atoms): 9 s on 8 vCPUs (AMD EPYC).", "r²SCAN+rVV10 relaxation of a clean slab (96 atoms): 2,330 s on 16 vCPUs (Intel Xeon).", "PBEsol relaxation of a bulk metal in the DFT code (1 atoms): 7 s on 8 vCPUs (AMD EPYC).", "PBEsol relaxation of a clean slab, 2 runs (96 atoms): 336 to 835 s each on 16 vCPUs (AMD EPYC, AMD EPYC 9755).", "search for sites and paths on the learned potential PET-MAD-S v1.6.0 (97 atoms): 279 s on 8 vCPUs (AMD EPYC).", "PBEsol single points that steer the search in the DFT code, 4 runs (97 atoms): 15 to 19 s each on one H100.", "search for sites and paths on the learned potential PET-OMAD-S v1.0.0, corrected to the DFT points so far, 3 runs (97 atoms): 122 to 243 s each on 8 vCPUs (AMD EPYC, Intel Xeon).", "PBEsol points that settle a minimum, and its search for lower states, in the DFT code, 3 runs (97 atoms): 49 to 55 s each on one H100.", "PBEsol points that settle a saddle, and its search for lower states, in the DFT code, 4 runs (97 atoms): 50 to 55 s each on one H100.", "PBEsol single point of a clean slab, with the search for lower states, in the DFT code (96 atoms): 1,041 s on 16 vCPUs (AMD EPYC).", "PBEsol states of a free atom in the DFT code (1 atoms): 11 s on 8 vCPUs (AMD EPYC).", "PBEsol single points for the adatom's vibrations in the DFT code, 6 runs (97 atoms): 22 to 31 s each on one H100.", "r²SCAN+rVV10 single point of a clean slab, with the search for lower states, in the DFT code (96 atoms): 1,230 s on 16 vCPUs (AMD EPYC 9755).", "r²SCAN+rVV10 states of a free atom in the DFT code (1 atoms): 23 s on 8 vCPUs (AMD EPYC).", "r²SCAN+rVV10 points that settle a minimum, and its search for lower states, in the DFT code, 3 runs (97 atoms): 36 to 39 s each on one H100.", "r²SCAN+rVV10 points that settle a saddle, and its search for lower states, in the DFT code, 4 runs (97 atoms): 47 to 49 s each on one H100.", "RPBE relaxation of a bulk metal in the DFT code (1 atoms): 12 s on 8 vCPUs (AMD EPYC).", "RPBE relaxation of a clean slab, 2 runs (96 atoms): 258 to 980 s each on 16 vCPUs (AMD EPYC 9755).", "RPBE single point of a clean slab, with the search for lower states, in the DFT code (96 atoms): 571 s on 16 vCPUs (AMD EPYC).", "RPBE states of a free atom in the DFT code (1 atoms): 7 s on 8 vCPUs (AMD EPYC).", "RPBE points that settle a minimum, and its search for lower states, in the DFT code, 3 runs (97 atoms): 29 to 43 s each on one H100.", "RPBE points that settle a saddle, and its search for lower states, in the DFT code, 4 runs (97 atoms): 37 to 43 s each on one H100."]}